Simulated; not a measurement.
{"formula": "RbH2PO2", "space_group": "Pnma", "property": "point defect", "of": {"defect": "interstitial H"}, "method": {"name": "r²SCAN supercell at one k-point, searched from several starting structures in PBEsol, corrected for its size, and set against HSE06's band edges", "program": "VASP 6.6.1, with our DFT code for the band edges and the permittivity, and pydefect 0.10.1 for the correction", "known_error": "Hydrogen's levels were 0.07 eV from measured ones on average in eight semiconductors, though in wide gaps it came out deep where a shallow state is also seen; formation energies were 0.5 eV off for Schottky and Frenkel pairs, nearly all in halides, and a like calculation of neutral oxygen vacancies was 0.8 eV off."}, "notes": ["Charges from +1 to −1 were calculated, in a supercell of 48 atoms whose images lie 9.9 Å apart. There, at one mean-value k-point, away from Γ, VASP relaxed eleven defect structures with PBEsol, and then, with r²SCAN, the best at each charge that the defect held. A relaxation stops, often at its first step in the second functional, once it is predicted to gain under 4 meV more in the first or 8 meV in the second, and that gain is counted. One that runs out of steps may have up to 50 meV left. The size correction (after Kumagai and Oba) uses a static permittivity of 4.4 to 4.8 by axis.", "Only its likeliest places were calculated, so a lower one may have been missed. Only the nearest neighbours are listed, so longer bonds may be left out. HSE06 often makes so wide a gap too narrow, by a few tenths of an eV or, in the widest, by over 2 eV, so levels may lie further from one edge or both than is given, and one just inside the true gap may be missed. The edges' error also passes into the formation energies of charged states, and of those with a shallow or localised carrier.", "The remaining notes are on the crystal's structure and ground state.", "The gap in r²SCAN is typically 20 to 30% too narrow, by our tests."], "caution": "Some of these results are doubtful; see the notes after them.", "values": {"host_band_gap_eV": 6.78, "stable_charges": [1, -1], "transition_levels": [{"charges": "+1/-1", "above_valence_band_eV": 4.31, "below_conduction_band_eV": 2.47}], "formation_energy_with_fermi_level_at_valence_band_top_eV": {"+1": -2.56, "0": 2.35, "-1": 6.07}, "formation_energy_with_fermi_level_in_mid_gap_eV": 0.84, "growth_for_these_energies": {"chemical_potentials_from_elements_at_0_K_eV": {"H": -0.02}, "in_equilibrium_with": ["the phases into which the crystal would decompose, in its place", "solid PH₃ from our own calculations", "solid Rb₂HPO₃ (structure by analogy)", "solid RbH₂PO₄ from the Materials Project", "solid RbPO₃ from the Materials Project"]}}, "structure": {"cell": {"a": 7.887, "b": 6.444, "c": 7.528}, "sites": [["Rb", "4c", 0.1293, 0.25, 0.1394], ["H", "4c", -0.0177, 0.25, 0.5547], ["H", "4c", 0.2613, 0.25, 0.5509], ["P", "4c", 0.1232, 0.25, 0.6725], ["O", "8d", 0.1251, 0.0492, 0.7746]], "relaxed_in": "r²SCAN", "starting_structure": "a measured one from the Crystallography Open Database"}, "ground_state": {"method": "r²SCAN", "program": "our DFT code", "energy_above_hull_meV_per_atom": 37, "magnetic_order": "none"}, "notes_on_the_results": {"notes": ["Aligned by the mean electrostatic potential, HSE06's valence-band top lies 0.68 eV below r²SCAN's, and its conduction-band bottom 0.31 eV above r²SCAN's, whose gap is 5.79 eV with the supercell's settings. Unless it is said below, a deep level stays put while those edges move, so its depth changes by that edge's shift.", "The level (+1/−1) takes more than one electron at once (negative U), and there the charge 0 lies 0.60 eV higher.", "At a charge of −1, it has 1 P at 1.54 Å. At a charge of +1, it has 1 O at 1.10 Å, and one O atom has moved 0.9 Å towards it.", "By these energies the crystal can't form from H₂ and O₂ at 1000 K and 1 bar (−0.71 eV for H and −1.10 eV for O), so, of the growths that its competing phases allow, the one that needs the least of those gases is taken, whether or not it is the best. These energies put the crystal 37 meV per atom above its competing phases of other formulas, so it is taken as level with them, which narrows the chemical potentials' range or fixes them. From H₂ gas at 1000 K and 1 bar, whatever else that would form, H⁺ costs −1.86 eV with the Fermi level at the valence-band top.", "At a charge of +1 and −1 at least one starting structure didn't settle, or rearranged the whole cell, and is left out.", "Steam and hydrogen's other gaseous compounds are counted only as solids at 0 K, so in a crystal that hydrogen reduces easily the true formation energy is higher. With the Fermi level less than 2.56 eV above the valence-band top, or less than 0.72 eV below the conduction-band bottom, its energy is below zero, so it would form until it had pushed the Fermi level back."]}, "run_times": {"this_property": ["Our DFT code, r²SCAN single point (24 atoms, 36 k-points): 13 s on 4 vCPUs (Intel Xeon).", "Our DFT code, HSE06 single point with band energies (24 atoms, 3×3×3 k-mesh, bands at 5 k-points): 2.6 min on 16 vCPUs (Intel Xeon).", "Our DFT code, r²SCAN single point with band energies (24 atoms, 54 k-points, bands at 4 k-points): 18 s on 4 vCPUs (Intel Xeon).", "Our DFT code, r²SCAN DFPT Γ-point phonons, permittivity and Born charges with their ground state (24 atoms, 36 k-points, further k-points of its own for the field's response): 31 s on 16 vCPUs (AMD EPYC).", "pydefect, finite-size charge corrections, 12 runs: 2 to 3 s each on 4 vCPUs, summing to 27 s.", "Its runs, timed or not, include those on the perfect crystal, and any on an element, but not those behind its hull of competing phases."]}}